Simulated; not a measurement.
{"material": "Fd-3m MgSc₂S₄(110) on Pnma GeSe(001)", "family": "junctions of semiconductors and insulators", "design": {"substrate": "GeSe", "film": "MgSc2S4", "fit": 1}, "method": "One abrupt interface between two stoichiometric slabs in vacuum, at 0 K, with the film strained to the substrate. Indices are on the axes of each space group's standard setting. Each crystal was relaxed beforehand in r²SCAN+rVV10 in VASP. The learned potential PET-MAD ranked its faces and endings, and with D3 chose the arrangement, and but for magnetic metals and some other magnets set the film's thinning and inner displacements and each slab's far face, which DFT holds as they are. r²SCAN+rVV10 in our DFT code (PAW, 480 eV, dipole correction) relaxed up to 6 Å on each side of the interface, and the same atoms of each slab alone, for up to three pairs of endings. The values are those of the pair with the highest work of separation less the cost of its two cuts, which is the potential's less what the bare slabs gain in DFT. Band edges are those of the unstrained bulk crystals in HSE06, plus any spin–orbit shift from r²SCAN in VASP, lined up by the atoms' potentials in each slab's middle, and followed to the interface along any field there.", "check_against_measurements": {"summary": "The valence offsets were compared with published measurements on 103 pairs, whatever face was measured, and the conduction offsets on 40, many of them derived from measured gaps. They were 0.91 and 0.93 eV off (root mean square). Half of the valence offsets were within 0.38 eV, but 19 missed by over 1 eV, and the worst by 3.9 eV. Sorted afterwards, those with a face that is said to be made neutral by a partly filled plane, or with a warning of a field, did no better than predicting no change, and those with a gap of over 6 eV were about 1.2 eV off. The work and the dipole are unchecked. About a fifth of the library was added after this comparison: most of its magnets, ordered alloys and semimetals, every crystal of over 24 atoms, and those with Pr, Nd or a noble gas.", "properties": {"valence offset": {"bar": "missed, with a mean error in a change of 0.92 eV, against a bar of 0.35 and 1.76 for predicting no change", "least_change_taken_as_resolved": "0.95 eV"}, "conduction offset": {"bar": "missed, with a mean error in a change of 0.70 eV, against a bar of 0.35 and 1.42 for predicting no change", "least_change_taken_as_resolved": "0.95 eV"}}}, "known_limit": "Our DFT code often warns that a k-mesh, which is shifted off Γ, lacks the crystal's symmetry. For 107 bulk crystals with that warning, the HSE06 gaps were within 0.1 eV of VASP's. Its effect on the slabs is untested.", "warnings": ["Nothing tests how far the two crystals would react in time, or whether this interface could be grown. Other faces, endings or oxygen contents can give very different values."], "caution": "Some of these results are doubtful; see the notes after them.", "substrate": {"formula": "GeSe", "space_group": "Pnma", "lattice_lengths_A": [10.904, 3.785, 4.571], "face": "(001)", "cells_in_the_ending": 1, "outer_planes_before_relaxing": "Ge, Se₂ at 1.8 Å, Ge at 2.3 Å", "on_the_relaxed_bare_face": "each element's outermost atom lies at a depth of 0.0 Å for Ge and 1.3 Å for Se", "hse06_gap_eV": 1.33, "r2scan_rvv10_gap_without_spin_orbit_coupling_eV": 1.04, "spin_orbit_coupling_included": true, "bare_ionisation_energy_eV": 4.86, "bare_electron_affinity_eV": 3.53}, "film": {"formula": "MgSc2S4", "space_group": "Fd-3m", "lattice_lengths_A": [10.634, 10.634, 10.634], "face": "(110)", "cells_in_the_ending": 1, "outer_planes_before_relaxing": "ScS₂, Mg₂Sc₂S₄ at 2.0 Å (the cut goes through a plane of Sc₂S₄, and leaves it partly filled, with ScS₂)", "on_the_relaxed_bare_face": "each element's outermost atom lies at a depth of 0.0 Å for S, 0.5 Å for Sc and 1.7 Å for Mg", "note": "The lattice lengths are the unstrained crystal's, and the bare levels the strained film's.", "hse06_gap_eV": 2.61, "r2scan_rvv10_gap_without_spin_orbit_coupling_eV": 1.96, "spin_orbit_coupling_included": false, "bare_ionisation_energy_eV": 6.83, "bare_electron_affinity_eV": 4.23}, "fit": "1 cell of MgSc₂S₄(110) on 2 of GeSe(001), with [1-10] along [010], in 82.6 Å² and 150 atoms; the film is strained by +2.5% and +0.7% in the plane and −1.4% along its normal", "values": {"valence_offset_eV": -1.68, "conduction_offset_eV": -0.4, "work_of_separation_J_per_m2": 0.51, "shortest_distance_across_A": 2.26, "interface_dipole_eV": 0.29, "alignment": "staggered (type II), with the lower conduction edge in MgSc₂S₄ and the higher valence edge in GeSe"}, "standard_errors": {}, "definitions": {"valence_offset_eV": "The film's valence edge less the substrate's.", "conduction_offset_eV": "The film's conduction edge less the substrate's.", "work_of_separation_J_per_m2": "The energy to part the interface into two relaxed slabs, with the film still strained.", "shortest_distance_across_A": "The shortest distance between an atom of the substrate and one of the film.", "interface_dipole_eV": "How far joining raises the film's levels against the substrate's, from where a common vacuum level puts them."}, "search": ["the learned potential PET-MAD, with D3's dispersion, relaxed 32 placings, and has a work of separation of 0.51 J/m² for this one", "GeSe ends, before relaxing and in one cell of its face, in Ge, Se₂ at 1.8 Å, Ge at 2.3 Å", "MgSc₂S₄ ends, before relaxing and in one cell of its face, in ScS₂, Mg₂Sc₂S₄ at 2.0 Å (the cut goes through a plane of Sc₂S₄, and leaves it partly filled, with ScS₂)"], "other_endings": [], "bonding": "shortest distance across 2.26 Å (S–Ge, the film's atom first); contacts within 1.17 times their covalent radii and 0.7 Å of both atoms' shortest: S–Ge 1.2 per nm² at 2.26 Å, Sc–Se 1.2 per nm² at 2.60 Å, Mg–Ge 1.2 per nm² at 2.96 Å", "structure": {"cell_A": [[7.571, 0.0, 0.0], [0.0, 10.904, 0.0], [0.0, 0.0, 56.0]], "symbols": "Ge Se Se Ge Ge Se Se Ge Ge Se Se Ge Ge Se Se Ge Ge Se Se Ge Ge Se Se Ge Ge Se Se Ge Ge Se Se Ge Ge Se Se Ge Ge Se Se Ge Ge Se Se Ge Ge Se Se Ge Ge Se Se Ge Ge Se Se Ge Ge Se Se Ge Ge Se Se Ge Ge Se Se Ge Ge Se Se Ge Ge Se Se Ge Ge Se Se Ge S Sc S Mg Mg Sc Sc S S S S S S Sc Sc S S Mg Mg Sc Sc S S S S S S Sc Sc S S Mg Mg Sc Sc S S S S S S Sc Sc S S Mg Mg Sc Sc S S S S S S Sc Sc S S Mg Mg Sc Sc S S S S S Sc S", "substrate_atoms": 80, "positions_from_the_learned_potential_A": [[2.84, 0.51, 6.6], [0.95, 1.53, 7.96], [2.84, 9.2, 7.88], [0.94, 4.1, 8.43], [0.94, 9.58, 9.56], [2.84, 3.81, 10.1], [0.95, 7.09, 10.18], [2.84, 1.29, 10.75], [2.84, 6.82, 11.87], [0.95, 1.61, 12.44], [2.84, 9.29, 12.54], [0.95, 4.11, 13.02], [0.95, 9.56, 14.24], [2.84, 3.84, 14.72], [0.95, 7.06, 14.82], [2.84, 1.34, 15.3], [2.84, 6.8, 16.53], [0.95, 1.61, 17.01], [2.84, 9.29, 17.11], [0.95, 4.11, 17.59], [0.95, 9.56, 18.81], [2.84, 3.84, 19.29], [0.95, 7.06, 19.4], [2.84, 1.34, 19.87], [2.84, 6.8, 21.1], [0.95, 1.61, 21.58], [2.84, 9.29, 21.68], [0.95, 4.11, 22.16], [0.95, 9.56, 23.38], [2.84, 3.84, 23.86], [0.96, 7.07, 23.97], [2.84, 1.35, 24.53], [2.84, 6.77, 25.67], [0.9, 1.6, 26.19], [2.84, 9.26, 26.4], [0.91, 4.09, 26.83], [0.84, 9.54, 27.99], [2.83, 3.59, 28.33], [0.91, 6.99, 28.42], [2.85, 7.72, 29.94], [6.62, 0.51, 6.6], [4.73, 1.53, 7.96], [6.62, 9.2, 7.88], [4.73, 4.1, 8.43], [4.73, 9.58, 9.56], [6.62, 3.81, 10.1], [4.73, 7.09, 10.18], [6.62, 1.29, 10.75], [6.63, 6.82, 11.87], [4.73, 1.61, 12.44], [6.62, 9.29, 12.54], [4.73, 4.11, 13.02], [4.73, 9.56, 14.24], [6.62, 3.84, 14.72], [4.73, 7.06, 14.82], [6.62, 1.34, 15.3], [6.62, 6.8, 16.53], [4.73, 1.61, 17.01], [6.62, 9.29, 17.11], [4.73, 4.11, 17.59], [4.73, 9.56, 18.81], [6.62, 3.84, 19.29], [4.73, 7.06, 19.4], [6.62, 1.34, 19.87], [6.62, 6.8, 21.1], [4.73, 1.61, 21.58], [6.62, 9.29, 21.68], [4.73, 4.11, 22.16], [4.73, 9.56, 23.38], [6.62, 3.84, 23.86], [4.72, 7.07, 23.97], [6.63, 1.34, 24.46], [6.63, 6.82, 25.65], [4.78, 1.6, 26.19], [6.63, 9.31, 26.18], [4.75, 4.09, 26.84], [4.84, 9.57, 27.97], [6.62, 3.77, 28.6], [4.78, 7.01, 28.41], [6.62, 6.03, 29.8], [2.76, 5.8, 49.4], [2.77, 3.52, 48.96], [2.77, 0.94, 49.14], [2.77, 7.46, 47.65], [6.56, 4.53, 47.02], [1.07, 0.51, 47.31], [4.47, 0.52, 47.31], [4.63, 3.2, 47.37], [4.7, 9.01, 47.42], [0.91, 3.19, 47.37], [0.84, 9.0, 47.42], [2.77, 0.86, 45.53], [6.56, 0.6, 45.78], [6.56, 8.89, 45.7], [2.77, 3.48, 45.5], [2.77, 6.01, 45.49], [6.56, 6.28, 45.48], [6.56, 2.05, 43.71], [2.77, 10.19, 43.71], [4.66, 6.11, 43.71], [0.88, 6.12, 43.72], [0.79, 8.72, 43.72], [0.97, 3.52, 43.71], [4.75, 8.72, 43.72], [4.57, 3.52, 43.71], [6.56, 6.24, 41.95], [2.77, 6.0, 41.95], [2.77, 3.39, 41.86], [6.56, 8.84, 41.86], [6.56, 0.54, 41.78], [2.77, 0.79, 41.77], [2.77, 7.5, 40.01], [6.56, 4.74, 40.01], [0.88, 0.66, 40.01], [4.67, 0.67, 40.01], [4.57, 3.27, 40.01], [4.76, 8.97, 40.01], [0.97, 3.26, 40.01], [0.79, 8.97, 40.01], [2.77, 0.79, 38.24], [6.56, 0.54, 38.24], [6.56, 8.85, 38.15], [2.77, 3.39, 38.16], [2.77, 5.99, 38.07], [6.56, 6.24, 38.06], [6.56, 2.01, 36.27], [2.78, 10.09, 36.42], [4.68, 6.13, 36.33], [0.87, 6.13, 36.33], [0.76, 8.72, 36.27], [0.97, 3.51, 36.29], [4.79, 8.71, 36.26], [4.58, 3.51, 36.3], [6.56, 6.24, 34.5], [2.77, 5.99, 34.65], [2.78, 3.45, 34.51], [6.57, 8.84, 34.28], [6.57, 0.57, 34.24], [2.78, 0.8, 34.52], [2.79, 7.72, 32.93], [6.56, 4.74, 32.61], [1.08, 0.55, 32.73], [4.49, 0.56, 32.74], [4.65, 3.19, 32.6], [4.79, 9.02, 32.5], [0.92, 3.21, 32.58], [0.79, 9.01, 32.5], [2.79, 0.81, 30.91], [2.79, 3.35, 30.95], [2.9, 5.91, 31.27]], "relaxed_positions_A": [[2.84, 0.51, 6.6], [0.95, 1.53, 7.96], [2.84, 9.2, 7.88], [0.94, 4.1, 8.43], [0.94, 9.58, 9.56], [2.84, 3.81, 10.1], [0.95, 7.09, 10.18], [2.84, 1.29, 10.75], [2.84, 6.82, 11.87], [0.95, 1.61, 12.44], [2.84, 9.29, 12.54], [0.95, 4.11, 13.02], [0.95, 9.56, 14.24], [2.84, 3.84, 14.72], [0.95, 7.06, 14.82], [2.84, 1.34, 15.3], [2.84, 6.8, 16.53], [0.95, 1.61, 17.01], [2.84, 9.29, 17.11], [0.95, 4.11, 17.59], [0.95, 9.56, 18.81], [2.84, 3.84, 19.29], [0.95, 7.06, 19.4], [2.84, 1.34, 19.87], [2.84, 6.8, 21.1], [0.95, 1.61, 21.58], [2.84, 9.29, 21.68], [0.95, 4.11, 22.16], [0.95, 9.56, 23.38], [2.84, 3.84, 23.86], [0.96, 7.06, 23.95], [2.84, 1.36, 24.55], [2.84, 6.71, 25.64], [0.89, 1.6, 26.21], [2.83, 9.24, 26.39], [0.91, 4.08, 26.84], [0.83, 9.51, 27.97], [2.84, 3.56, 28.36], [0.89, 6.93, 28.39], [2.84, 7.7, 29.85], [6.62, 0.51, 6.6], [4.73, 1.53, 7.96], [6.62, 9.2, 7.88], [4.73, 4.1, 8.43], [4.73, 9.58, 9.56], [6.62, 3.81, 10.1], [4.73, 7.09, 10.18], [6.62, 1.29, 10.75], [6.63, 6.82, 11.87], [4.73, 1.61, 12.44], [6.62, 9.29, 12.54], [4.73, 4.11, 13.02], [4.73, 9.56, 14.24], [6.62, 3.84, 14.72], [4.73, 7.06, 14.82], [6.62, 1.34, 15.3], [6.62, 6.8, 16.53], [4.73, 1.61, 17.01], [6.62, 9.29, 17.11], [4.73, 4.11, 17.59], [4.73, 9.56, 18.81], [6.62, 3.84, 19.29], [4.73, 7.06, 19.4], [6.62, 1.34, 19.87], [6.62, 6.8, 21.1], [4.73, 1.61, 21.58], [6.62, 9.29, 21.68], [4.73, 4.11, 22.16], [4.73, 9.56, 23.38], [6.62, 3.84, 23.86], [4.72, 7.06, 23.96], [6.62, 1.34, 24.45], [6.62, 6.79, 25.65], [4.79, 1.6, 26.21], [6.63, 9.3, 26.16], [4.76, 4.08, 26.84], [4.84, 9.51, 27.96], [6.62, 3.73, 28.63], [4.78, 6.93, 28.38], [6.61, 5.99, 29.79], [2.77, 5.84, 49.41], [2.78, 3.56, 48.98], [2.78, 0.99, 49.16], [2.78, 7.51, 47.67], [6.57, 4.57, 47.04], [1.08, 0.56, 47.32], [4.48, 0.56, 47.32], [4.63, 3.24, 47.38], [4.71, 9.05, 47.43], [0.92, 3.23, 47.38], [0.85, 9.04, 47.43], [2.78, 0.9, 45.55], [6.56, 0.64, 45.8], [6.56, 8.93, 45.72], [2.78, 3.52, 45.51], [2.78, 6.05, 45.51], [6.56, 6.32, 45.49], [6.57, 2.09, 43.73], [2.78, 10.23, 43.73], [4.67, 6.16, 43.73], [0.89, 6.16, 43.73], [0.79, 8.76, 43.73], [0.98, 3.56, 43.73], [4.76, 8.76, 43.73], [4.58, 3.56, 43.73], [6.57, 6.28, 41.97], [2.78, 6.04, 41.96], [2.78, 3.44, 41.87], [6.56, 8.89, 41.88], [6.56, 0.59, 41.79], [2.78, 0.83, 41.79], [2.78, 7.54, 40.02], [6.57, 4.78, 40.02], [0.88, 0.7, 40.02], [4.67, 0.71, 40.02], [4.58, 3.31, 40.02], [4.76, 9.01, 40.02], [0.97, 3.31, 40.02], [0.79, 9.01, 40.02], [2.78, 0.83, 38.26], [6.56, 0.59, 38.25], [6.56, 8.89, 38.17], [2.78, 3.43, 38.17], [2.78, 6.04, 38.08], [6.57, 6.28, 38.08], [6.56, 2.06, 36.27], [2.78, 10.12, 36.42], [4.69, 6.18, 36.33], [0.87, 6.18, 36.33], [0.76, 8.75, 36.29], [0.98, 3.55, 36.32], [4.8, 8.76, 36.29], [4.58, 3.55, 36.32], [6.57, 6.27, 34.5], [2.78, 6.03, 34.65], [2.78, 3.5, 34.51], [6.57, 8.89, 34.28], [6.58, 0.61, 34.28], [2.78, 0.85, 34.55], [2.8, 7.75, 32.91], [6.57, 4.84, 32.52], [1.08, 0.61, 32.76], [4.49, 0.61, 32.77], [4.66, 3.24, 32.63], [4.79, 9.08, 32.53], [0.92, 3.26, 32.61], [0.79, 9.07, 32.54], [2.79, 0.85, 30.96], [2.8, 3.39, 30.96], [2.87, 5.94, 31.27]], "largest_force_eV_per_A": 0.058}, "notes_on_the_results": {"warnings": ["MgSc₂S₄'s bare levels, and so the dipole, are those of its partly filled plane, and may be far from a real surface's. So may the line-up, where the crystals hardly bond.", "The calculated cell of GeSe differs in shape from its measured one by over 5%, so the fit and the strains may not be the real crystal's."]}, "run_times": ["structure search with the learned potential PET-MAD and D3 (150 atoms): 397 s on 16 vCPUs (AMD EPYC).", "r²SCAN+rVV10 potentials and edges of a bulk crystal in our DFT code, 2 runs (8 to 14 atoms): 7 to 10 s each on 16 vCPUs (AMD EPYC).", "HSE06 band edges of a bulk crystal in our DFT code, 2 runs (8 to 14 atoms): 10 to 12 s each on 16 vCPUs (AMD EPYC).", "r²SCAN+rVV10 relaxation of a slab in our DFT code, 3 runs (70 to 150 atoms): 38 to 672 s each on 16 vCPUs (Intel Xeon).", "r²SCAN+rVV10 single point of a slab in our DFT code, 3 runs (70 to 150 atoms): 41 to 218 s each on 16 vCPUs (Intel Xeon)."]}